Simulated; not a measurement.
{"formula": "CaFeF5", "space_group": "P2_1/c", "property": "surface energy and band edges", "of": {"face": "(1 0 -4)", "termination": "2 F, with CaFeF at 0.25 Å beneath it as cut"}, "method": {"name": "r²SCAN+U (U = 2.5 eV on Fe) on a slab, with HSE06 for the band edges that are marked so", "program": "dft", "known_error": "Magnets with a gap are untested, and on ten faces of other crystals ionisation energies were on average 0.8 eV too low in r²SCAN and 0.4 eV off in HSE06, and up to 1.7 and 1.1 too low. No slab in those tests had a U."}, "notes": ["The slab was started in the crystal's magnetic order, and no other was tried at the face.", "The band edges are the crystal's own, and leave out the face's states in the gap.", "The moments are sizes, for each element's outermost atoms, however deep those lie. Each is within a sphere whose radius is about 0.4 of its atom's shortest bond, so a change in that bond at the face changes the value by that alone.", "The cut breaks 7.6 Ca–F (2.30 to 2.40 Å) and 3.8 Fe–F (1.98 Å) bonds per nm², for the two new faces together.", "With a U, the d or f electrons at a face may have several states, and no other was sought.", "The slab is bare and stoichiometric. A learned potential (PET-OMat) chose its cut and starting positions, from which r²SCAN+U relaxed it, with its middle held. A reconstruction may have been missed.", "The remaining notes are on the crystal's structure and ground state.", "In our tests on five chlorides and bromides, the gap in r²SCAN with a U was up to 1.5 eV too narrow. We have tested no fluoride, whose gap may be several eV too narrow.", "r²SCAN+U can choose the wrong magnetic order, or give one to a crystal that really has none."], "structure": {"cell": {"a": 5.494, "b": 10.118, "c": 7.601, "beta": 109.79}, "sites": [["Ca", "4e", 0.0308, 0.02, 0.2549], ["Fe", "4e", 0.3934, 0.2457, 0.6], ["F", "4e", 0.104, 0.1196, 0.5551], ["F", "4e", 0.1434, 0.1117, 0.0037], ["F", "4e", 0.3254, 0.64, 0.3615], ["F", "4e", 0.3467, 0.2023, 0.3371], ["F", "4e", 0.3867, 0.6004, 0.8089]], "relaxed_in": "r²SCAN+U (U = 2.5 eV on Fe)", "starting_structure": "a measured one from the Crystallography Open Database", "slab": {"atoms": 252, "thickness_A": 17.1, "surface_cell": {"a": 10.12, "b": 20.68, "gamma": 90.0}}}, "values": {"surface_energy_J_per_m2": 0.52, "ionisation_energy_eV": 8.28, "electron_affinity_eV": 4.53, "ionisation_energy_hse06_eV": 9.22, "electron_affinity_hse06_eV": 4.13, "gap_at_face_eV": 3.48, "filled_surface_states_above_valence_top_eV": 0.16, "empty_surface_states_below_conduction_bottom_eV": 0.11, "tensile_surface_stress_averaged_over_directions_N_per_m": 0.3, "outer_atoms_move_out_from_slab_middle_A": {"F": {"least": -0.11, "greatest": 0.24}}, "moment_within_spheres_of_topmost_atoms_μB": {"Fe": 3.97}, "their_moment_within_spheres_in_the_crystal_μB": {"Fe": 4.03}}, "ground_state": {"method": "r²SCAN+U", "program": "dft", "energy_above_hull_meV_per_atom": 15, "magnetic_order": "antiferromagnetic"}, "notes_on_the_results": {"notes": ["Another cut of this face gives 0.53 J/m²."]}, "run_times": {"this_property": ["The learned potential PET-OMat, first guess at the structure, which DFT may not use (28 atoms): 8 s on 4 vCPUs (Intel Xeon).", "The learned potential PET-OMat, screening and relaxations of candidate slabs, 6 runs: from 8 s (at most 96 atoms) to 11 min (at most 96 atoms, 12 faces) on 16 vCPUs, summing to 24 min.", "r²SCAN+U relaxation in a fixed cell, 2 runs (spin-polarised, cell with vacuum): 53 s (56 atoms, 6 k-points, 5 steps) and 3.9 min (168 atoms, 2 k-points, 7 steps) on 16 vCPUs (AMD EPYC).", "r²SCAN+U single point, 2 runs (spin-polarised, cell with vacuum): 29 s (56 atoms, 8 k-points) and 97 s (168 atoms, 2 k-points) on 16 vCPUs (AMD EPYC).", "r²SCAN+U single point, 2 runs (28 atoms, spin-polarised): 49 s (26 k-points) and 2.3 min (32 k-points) on 4 vCPUs.", "r²SCAN+U relaxation in a fixed cell, 5 runs (spin-polarised, cell with vacuum): from 82 s (56 atoms, 9 k-points, 6 steps) to 8.3 min (252 atoms, 2 k-points, 6 steps) on 16 vCPUs (AMD EPYC), summing to 22 min.", "r²SCAN+U single point, 9 runs (spin-polarised): from 15 s (28 atoms, 36 k-points) to 4.5 min (252 atoms, 2 k-points, cell with vacuum) on 16 vCPUs (AMD EPYC), summing to 17 min.", "r²SCAN+U single point with band energies, 4 runs (spin-polarised): from 16 s (28 atoms, 24 k-points, bands at 1 k-point) to 18 min (252 atoms, 2 k-points, bands at 10 k-points, cell with vacuum) on 16 vCPUs (AMD EPYC), summing to 39 min.", "r²SCAN+U single point with band energies (28 atoms, 12 k-points, bands at 1 k-point, spin-polarised): 29 s on 4 vCPUs (AMD EPYC).", "HSE06 single point with band energies (28 atoms, 12 k-points, bands at 3 k-points, spin-polarised): 78 s on 16 vCPUs (AMD EPYC).", "HSE06 single point, 3 runs (spin-polarised, cell with vacuum): from 3.4 min (56 atoms, 6 k-points) to 16 min (168 atoms, 2 k-points) on 16 vCPUs (AMD EPYC), summing to 34 min.", "Together these used 39 vCPU-hours.", "These runs were for 4 cuts of its faces together."]}}